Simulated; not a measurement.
{"formula": "Ba6Sc2Al4O15", "space_group": "P2/c", "property": "point defect", "of": {"defect": "La on Ba's site", "site": ["Ba", "4g", 0.4987, 0.2533, 0.5806]}, "method": {"name": "HSE06 supercell at one k-point, with the atoms held where r²SCAN left them after a search in PBEsol, and corrected for its size", "program": "VASP 6.6.1, with our DFT code for the band gap and the permittivities, and pydefect 0.10.1 for the correction"}, "notes": ["VASP then ran HSE06 on four of the defect's structures and on the perfect cell, with the atoms held. Those are the states that were stable in r²SCAN or might become so, with any other spin that lay lowest in PBEsol but that neither of the two could hold, and the hybrid hasn't tested any other charge. The valence-band top is the perfect cell's highest level, moved by r²SCAN's step from its k-point to the true top, and the gap of 5.4 eV is HSE06's by our DFT code.", "Where La has a partly filled d or f shell, its levels are less sure, since its structures and spins come from semilocal functionals, and a hybrid too can misplace such a shell.", "This La has its usual valence at a charge of +1, so at −1 the last electrons may be trapped on the host's atoms beside it. Only the nearest neighbours are listed, so longer bonds may be left out.", "The remaining notes are on the crystal's structure and ground state.", "The gap in r²SCAN is typically 20 to 30% too narrow, by our tests."], "caution": "Some of these results are doubtful; see the notes after them.", "values": {"host_band_gap_eV": 5.37, "stable_charges": [1, -1], "further_charges_may_be_stable": true, "transition_levels": [{"charges": "+1/-1", "above_valence_band_eV": 4.98, "below_conduction_band_eV": 0.39}]}, "structure": {"cell": {"a": 7.756, "b": 5.769, "c": 18.067, "beta": 92.02}, "sites": [["Ba", "2e", 0, 0.2347, 0.25], ["Ba", "2f", 0.5, 0.1926, 0.25], ["Ba", "4g", 0.0276, 0.2475, 0.5884], ["Ba", "4g", 0.4987, 0.2533, 0.5806], ["Sc", "4g", 0.2515, 0.2496, 0.4114], ["Al", "4g", 0.2226, 0.2581, 0.7715], ["Al", "4g", 0.2492, 0.2485, 0.0535], ["O", "2e", 0, 0.7205, 0.25], ["O", "4g", 0.0563, 0.2597, 0.1037], ["O", "4g", 0.2366, 0.0038, 0.4965], ["O", "4g", 0.238, 0.4933, 0.9923], ["O", "4g", 0.2444, 0.023, 0.8347], ["O", "4g", 0.2658, 0.4843, 0.3213], ["O", "4g", 0.3174, 0.1839, 0.6902], ["O", "4g", 0.4674, 0.251, 0.0889]], "relaxed_in": "r²SCAN", "starting_structure": "a guess, made by putting other elements into another crystal's structure, and relaxing or resizing it with learned potentials"}, "ground_state": {"method": "r²SCAN", "program": "our DFT code", "energy_above_hull_meV_per_atom": 0, "magnetic_order": "none"}, "notes_on_the_results": {"notes": ["Charges from +1 to −1 were calculated, in a supercell of 108 atoms whose images lie 9.7 Å apart. There, at one mean-value k-point, away from Γ, VASP relaxed 13 defect structures with PBEsol, and then, with r²SCAN, the best at each charge that the defect held. A relaxation stops, often at its first step in the second functional, once it is predicted to gain under 4 meV more in the first or 8 meV in the second, and that gain is counted. One that runs out of steps may have up to 50 meV left. The size correction (after Kumagai and Oba) uses a static permittivity of 15 to 23 by axis. Of three sites it is on the one that is lowest at a charge of +1, by 0.24 and 0.43 eV in PBEsol. Its other charges were started only there, and on another site its levels may differ. Of the four sites that Ba has, only three were calculated.", "As the Fermi level rises through the gap, the defect's charge goes from +1 to −1. (+1/−1) lies 4.98 eV above the valence-band top and 0.39 eV below the conduction-band bottom. It takes more than one electron at once, but there the charge 0 lies 0.03 eV higher, so near that a negative U isn't shown.", "Counting from the valence-band top, the study from r²SCAN's energies, in the same gap, has (+1/0) at 4.83 eV; (0/−1) unsettled at 5.08 eV. That study's energy at a charge of 0 isn't plain r²SCAN's, whose self-interaction tends to spread a carrier. The trapped electron's energy is taken from its orbital, as calculated in the same structure without that carrier.", "At a charge of +1, it has 9 O at 2.28 to 2.86 Å, where Ba had 9 O at 2.50 to 2.92 Å. At a charge of −1, it has 9 O at 2.28 to 2.96 Å, where Ba had 9 O at 2.50 to 2.92 Å.", "With self-interaction taken out, the study in r²SCAN traps an electron 0.54 eV from the conduction-band bottom, at a charge of 0. Methods can differ by half an eV or more on such a carrier, even on one structure.", "HSE06 often makes so wide a gap too narrow, by a few tenths of an eV or, in the widest, by over 2 eV, so levels may lie further from one edge or both than is given, and one just inside the true gap may be missed."], "on_the_method": {"known_error": "Twenty donors' levels were 0.13 eV from measured ones on average, but the eight deeper than 0.1 eV were 0.3 off and the worst 1.2."}}, "run_times": {"this_property": ["Our DFT code, r²SCAN single point (54 atoms, 12 k-points): 7 s on 16 vCPUs (AMD EPYC).", "Our DFT code, HSE06 single point with band energies (54 atoms, 8 k-points, bands at 1 k-point): 4.2 min on 32 vCPUs (Intel Xeon).", "Our DFT code, r²SCAN single point with band energies (54 atoms, 30 k-points, bands at 4 k-points): 17 s on 16 vCPUs (Intel Xeon).", "Our DFT code, r²SCAN DFPT Γ-point phonons, permittivity and Born charges with their ground state (54 atoms, 12 k-points, further k-points of its own for the field's response): 2.6 min on 16 vCPUs (AMD EPYC).", "pydefect, finite-size charge corrections, 22 runs: 2 to 4 s each on 4 vCPUs, summing to 68 s.", "Its runs, timed or not, include those on the perfect crystal, and the semilocal search for the defect's structures."]}}